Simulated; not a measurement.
{"formula": "Na3Mn2ScSe6", "space_group": "C2/m", "property": "magnetic ground state among collinear orders", "method": {"name": "r²SCAN", "program": "dft", "known_error": "On metals of V to Ni other than oxides and halides in our tests, it told rightly whether a magnet has a net moment or is an antiferromagnet in 82 of 96, made strong magnets' net moments 14% too large on average, and gave moments to 13 of 22 that have no magnetic order. Its competing phases and elements may have used any of our builds. Put on one zero, their energies agreed within 0.13 meV per atom in nine of ten, but about one magnetic run in fifty ended in another state."}, "notes": ["The moments are spins alone, and a site's is that within a sphere whose radius is about 0.4 of its atom's shortest bond.", "A label such as Se1 counts that element's sites, in the structure's order.", "The polarisation is averaged over about 0.1 eV.", "Without a U, r²SCAN can turn an insulating sulfide or selenide with moments into a metal, as r²SCAN did GaV₄S₈ in our tests, though most such metals had no gap in HSE06 either.", "r²SCAN can give a metal moments that are too large, or that the real one lacks, and can choose the wrong order."], "caution": "Some of these results are doubtful; see the notes after them.", "structure": {"cell": {"a": 6.643, "b": 11.501, "c": 7.247, "beta": 107.84}, "sites": [["Na", "2a", 0, 0, 0], ["Na", "4g", 0, 0.3346, 0], ["Mn", "4h", 0, 0.1667, 0.5], ["Sc", "2d", 0, 0.5, 0.5], ["Se", "4i", 0.2283, 0, 0.7122], ["Se", "8j", 0.242, 0.3288, 0.7121]], "relaxed_in": "r²SCAN", "starting_structure": "a calculated one from the Alexandria database"}, "values": {"magnetic_order": "ferromagnetic", "kind_of_order_is_decided_in_this_method": true, "net_moment_μB_per_formula_unit": 8.0, "magnetisation_T": 0.35, "site_moments_μB": {"Mn": 4.01, "Sc": 0.04, "Se1": -0.07, "Se2": -0.07}, "spin_polarisation_at_fermi_level_percent": 100, "whole_band_gap_of_the_insulating_spin_eV": 1.72, "list_of_orders": [{"order": "parallel spins", "energy_meV_per_magnetic_atom": 0}, {"order": "spins opposed in none of the Mn–Mn pairs at 3.83 Å and half at 7.25 Å", "energy_meV_per_magnetic_atom": 7.3}, {"order": "spins opposed in none of the Mn–Mn pairs at 3.83 Å and all at 7.25 Å", "energy_meV_per_magnetic_atom": 15.5}, {"order": "spins opposed in 2/3 of the Mn–Mn pairs at 3.83 Å and 3/4 at 7.25 Å", "energy_meV_per_magnetic_atom": 42}, {"order": "spins opposed in all of the Mn–Mn pairs at 3.83 Å and half at 7.25 Å", "energy_meV_per_magnetic_atom": 127}]}, "ground_state": {"method": "r²SCAN", "program": "dft", "energy_above_hull_meV_per_atom": 20}, "notes_on_the_results": {"notes": ["By their coarse meshes of k-points, the list's energies can be several meV off.", "This is the lowest state found from 13 collinear starts. The list's distances and energies, per Mn, are from rougher runs with fewer k-points, on the structure relaxed from parallel spins. With the two compared states relaxed and with the full k-points, the best other state of short period (spins opposed in none of the pairs at 3.83 Å and all at 7.25 Å) lies 15.0 meV per Mn higher. An order that turns over less often, as with two layers up and two down, or unevenly, as with one spin in four, lies closer to parallel spins, at +7.2 meV per Mn with the full k-points, but isn't counted as the best other state. The list leaves out further states, from +46 up.", "It is a half-metal, with its gap in the minority spin."]}}